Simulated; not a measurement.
{"formula": "Y6ZnSi2S14", "space_group": "P3", "property": "spin–orbit splittings at the band edges", "method": {"name": "r²SCAN with spin–orbit coupling", "program": "dft", "known_error": "In our tests on 11 semiconductors with no atom heavier than tellurium, r²SCAN's split-off energies were typically 5% under the measured ones (in Carrier and Wei, arXiv:cond-mat/0403409), while its gaps are usually too narrow, and its spin splittings have had only one test against measurement (Sakano et al., arXiv:1205.3005)."}, "notes": ["The bands, and so the gap, were made self-consistent with spin–orbit coupling, with no atom moved.", "Coordinates of k are in the reciprocal axes of the conventional cell.", "The remaining notes are on the crystal's structure and ground state.", "The gap in r²SCAN is typically 20 to 30% too narrow, by our tests."], "values": {"r²SCAN_gap_without_the_coupling_eV": 2.51, "r²SCAN_gap_with_the_coupling_eV": 2.5, "valence_top_at": "near k = (0, 0, 0.31)", "conduction_bottom_at": "K", "valence_spin_splitting_meV": 29, "conduction_spin_splitting_meV": 0}, "structure": {"cell": {"a": 9.836, "c": 5.692}, "sites": [["Y", "3d", 0.1312, 0.3576, 0], ["Y", "3d", 0.3572, 0.2266, 0.5037], ["Zn", "1a", 0, 0, 0.2734], ["Si", "1b", "1/3", "2/3", 0.4114], ["Si", "1c", "2/3", "1/3", 0.9192], ["S", "1b", "1/3", "2/3", 0.7804], ["S", "1c", "2/3", "1/3", 0.2875], ["S", "3d", 0.092, 0.2501, 0.5287], ["S", "3d", 0.1059, 0.5828, 0.2637], ["S", "3d", 0.2481, 0.1545, 0.0473], ["S", "3d", 0.5231, 0.1061, 0.7703]], "relaxed_in": "r²SCAN", "starting_structure": "a calculated one from the Materials Project"}, "ground_state": {"method": "r²SCAN", "program": "dft", "energy_above_hull_meV_per_atom": 8, "magnetic_order": "none"}, "notes_on_the_results": {"notes": ["Without the coupling, neither edge is a threefold level that lies clear of the other bands, so no split-off energy is given.", "Spins at the valence edge: the band's two branches lie 29 meV apart, with their spins along [0 0 1]. The edge is a valley away from the k-points at which time reversal makes them meet, so it has no linear coefficient.", "Spins at the conduction edge: the band's two branches lie within 1 meV of each other. The edge is a valley away from the k-points at which time reversal makes them meet, so it has no linear coefficient."]}, "run_times": {"this_property": ["r²SCAN+SOC single point with band energies (23 atoms, 24 k-points, with a search for the band edges over many further k-points): 1.7 min on 16 vCPUs (AMD EPYC)."]}}